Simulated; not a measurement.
{"formula": "CoTi4Te4", "space_group": "Ibam", "property": "relaxed structure and formation energy", "method": {"name": "r²SCAN+rVV10", "program": "dft", "known_error": "On crystals of molecules or chains in our tests, it missed measured formation enthalpies by 0.07 eV per atom and volumes by 3% on average. Its competing phases and elements may have used any of our builds. Put on one zero, their energies agreed within 0.13 meV per atom in nine of ten, but about one magnetic run in fifty ended in another state."}, "notes": ["A learned potential took the relaxation's first steps, and DFT finished it. No distortion of lower symmetry was looked for, except any that an order of spins or orbitals brings, so the crystal may be unstable against one.", "The values with spin–orbit coupling rest on a further run, with no atom moved and the spins started along c. All the others leave it out.", "The hull is built from a list of measured and predicted phases of these elements, in the same method. Most of those were relaxed by a learned potential and then loosely by DFT, which in a few left the potential's cell as it was.", "In our tests the cohesive energies of 22 transition metals missed by 0.4 eV per atom on average, and a compound carries its elements' errors in proportion.", "The states at the Fermi level are averaged over about 0.1 eV.", "A label such as Ti1 counts that element's sites, in the structure's order."], "caution": "Some of these results are doubtful; see the notes after them.", "structure": {"cell": {"a": 10.153, "b": 18.187, "c": 4.92}, "sites": [["Co", "4a", 0, 0, 0.25], ["Ti", "8j", 0.0838, 0.1126, 0], ["Ti", "8j", 0.2034, 0.953, 0], ["Te", "8j", 0.1434, 0.8058, 0], ["Te", "8j", 0.1516, 0.5808, 0]], "relaxed_in": "r²SCAN+rVV10", "before_relaxation": {"source": "a guess, made by putting other elements into another crystal's structure, and relaxing or resizing it with learned potentials", "space_group": "Pbam", "cell": {"a": 10.577, "b": 18.418, "c": 4.878}, "sites": [["Co", "4e", 0, 0, 0.2501], ["Ti", "4g", 0.0651, 0.1169, 0], ["Ti", "4g", 0.2051, 0.963, 0], ["Ti", "4h", 0.0983, 0.8912, 0.5], ["Ti", "4h", 0.1911, 0.0571, 0.5], ["Te", "4g", 0.1675, 0.815, 0], ["Te", "4g", 0.1748, 0.5964, 0], ["Te", "4h", 0.1098, 0.1998, 0.5], ["Te", "4h", 0.1519, 0.4365, 0.5]]}}, "values": {"formation_energy_eV_per_atom": -0.717, "energy_above_hull_meV_per_atom": 54, "cohesive_energy_eV_per_atom": 4.57, "band_gap_eV": 0.0, "states_at_fermi_level_per_eV_per_atom": 0.45, "unenhanced_sommerfeld_coefficient_mJ_per_K2_per_mol_of_atoms": 1.06, "density_g_per_cm3": 5.56, "volume_Å3_per_atom": 25.23, "magnetic_order": "ferrimagnetic", "kind_of_order_is_decided_in_this_method": false, "net_moment_μB_per_formula_unit": 0.93, "formation_energy_with_spin_orbit_eV_per_atom": -0.713, "band_gap_with_spin_orbit_eV": 0.0, "states_at_fermi_level_with_spin_orbit_per_eV_per_atom": 0.44, "dimensions_of_bonding": 1, "is_polar": false, "nearest_neighbours_Å": {"Co–Co": 2.46, "Co–Ti": 2.54, "Ti–Te": 2.74}, "neighbours": {"Co": "2 Co at 2.46 Å and 8 Ti (4 at 2.54 and 4 at 2.55 Å)", "Ti1": "2 Co at 2.54 Å, 4 Te (1 at 2.74, 1 at 2.75 and 2 at 2.94 Å) and 6 Ti (4 at 2.99 and 2 at 3.15 Å)", "Ti2": "2 Co at 2.55 Å, 4 Te (2 at 2.75 and 2 at 2.93 Å) and 6 Ti (2 at 2.99, 2 at 3.00 and 2 at 3.15 Å)", "Te1": "4 Ti (1 at 2.74, 1 at 2.75 and 2 at 2.94 Å)", "Te2": "4 Ti (2 at 2.75 and 2 at 2.93 Å)"}, "lowest_mixture_of_other_formulas": [{"formula": "Ti3Te4", "space_group": "C2/m", "share_of_atoms": 0.778, "formation_energy_eV_per_atom": -0.875, "structure_is_from": "the Materials Project"}, {"formula": "TiCo", "space_group": "Pm-3m", "share_of_atoms": 0.222, "formation_energy_eV_per_atom": -0.409, "structure_is_from": "the Materials Project"}], "energy_above_that_mixture_meV_per_atom": 54}, "notes_on_the_results": {"notes": ["The crystal's relaxation began in space group Pbam with 36 atoms in the primitive cell, and ended within 0.03 Å of the higher symmetry of space group Ibam.", "Through its 4 Te, each Ti shares edges with 4 Ti, and corners with 4 Ti (Ti–Te–Ti 70 to 114°). That count leaves out Co.", "The strongest bonds, judged by their lengths, form chains, and the shortest contact between those is Te–Te at 3.85 Å.", "The formation energy is relative to ferromagnetic fcc Co (lower in r²SCAN+rVV10 than its usual form), ω-Ti (lower in r²SCAN+rVV10 than its usual form) and trigonal Te.", "Another structure of this formula, one built by analogy with a form of CoTa₄Te₄, in space group Pbam, is level with the crystal, and has nearly the same volume.", "The magnetic order is undecided, since the lowest states are too close to rank with confidence. DFT often gives a metal weak moments that the real one lacks, so this one's may not be real."]}, "run_times": {"relaxation_and_ground_state": ["The learned potential PET-OMat, first guess at the structure, which DFT may not use (36 atoms): 15 s on 4 vCPUs (AMD EPYC).", "r²SCAN+rVV10 single point, 90 runs: from 17 s (36 atoms, 12 k-points, spin-polarised) to 7.3 min (36 atoms, 60 k-points, spin-polarised, light settings) on 16 vCPUs, summing to 3.0 h.", "r²SCAN+rVV10 relaxation, 7 runs (36 atoms): from 45 s (112 k-points, 4 steps) to 3.7 min (48 k-points, spin-polarised, 5 steps) on 16 vCPUs, summing to 14 min.", "r²SCAN+rVV10 single point (36 atoms, 40 k-points, spin-polarised, light settings): 7.3 min on 16 vCPUs (Intel Xeon).", "r²SCAN+rVV10 single point with band energies (18 atoms, 225 k-points, bands at 116 k-points, spin-polarised): 1.7 min on 16 vCPUs (Intel Xeon).", "r²SCAN+rVV10 single point with density of states (18 atoms, 48 k-points, 384-point k-mesh for the density of states, spin-polarised): 24 s on 16 vCPUs (AMD EPYC).", "r²SCAN+rVV10+SOC single point with density of states (18 atoms, 48 k-points, 384-point k-mesh for the density of states): 88 s on 16 vCPUs (AMD EPYC).", "Together these used 54 vCPU-hours."]}}